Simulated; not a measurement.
{"formula": "CuInZrSe3", "space_group": "Cmcm", "property": "point defect", "of": {"defect": "Se vacancy", "site": ["Se", "8f", 0, 0.3716, 0.0532]}, "method": {"name": "HSE06 supercell at one k-point, with the atoms held where r²SCAN left them after a search in PBEsol, and corrected for its size", "program": "VASP 6.6.1, with our DFT code for the band gap and the permittivities, and pydefect 0.10.1 for the correction", "known_error": "Seven anion vacancies' levels were 0.5 eV from measured ones on average."}, "notes": ["The remaining notes are on the crystal's structure and ground state.", "r²SCAN puts Cu's and Ag's filled d levels too high, so such a compound's gap is typically 0.6 to 1.1 eV too narrow, and can close."], "caution": "Some of these results are doubtful; see the notes after them.", "structure": {"cell": {"a": 3.845, "b": 14.425, "c": 10.137}, "sites": [["Cu", "4c", 0, 0.4647, 0.25], ["In", "4c", 0, 0.749, 0.25], ["Zr", "4a", 0, 0, 0], ["Se", "4c", 0, 0.0691, 0.25], ["Se", "8f", 0, 0.3716, 0.0532]], "relaxed_in": "r²SCAN", "starting_structure": "a calculated one from the Alexandria database"}, "values": {"host_band_gap_eV": 0.79, "stable_charges": [2, 0], "further_charges_may_be_stable": true, "transition_levels": [{"charges": "+2/0", "above_valence_band_eV": 0.56, "below_conduction_band_eV": 0.23}]}, "ground_state": {"method": "r²SCAN", "program": "our DFT code", "energy_above_hull_meV_per_atom": 51, "magnetic_order": "none"}, "notes_on_the_results": {"notes": ["Charges from +2 to 0 were calculated, in a supercell of 60 atoms whose images lie 10.1 Å apart. There, at one mean-value k-point, away from Γ, VASP relaxed seven defect structures with PBEsol, and then, with r²SCAN, the best at each charge that the defect held. A relaxation stops, often at its first step in the second functional, once it is predicted to gain under 4 meV more in the first or 8 meV in the second, and that gain is counted. One that runs out of steps may have up to 50 meV left. The size correction (after Kumagai and Oba) uses a static permittivity of 40 to 75 by axis, from our DFT code's perturbation theory with r²SCAN. That functional gives this crystal a direct gap of only 0.44 eV, so the permittivity is a rough one, from a coarse k-mesh that avoids the points of high symmetry. Of two sites it is on the one that is lowest at a charge of +2, by 0.18 eV in PBEsol. Its other charges were started only there, and on another site its levels may differ.", "VASP then ran HSE06 on three of the defect's structures and on the perfect cell, with the atoms held. Those are the states that were stable in r²SCAN or might become so, and the hybrid hasn't tested any other charge. The valence-band top is the perfect cell's highest level, moved by r²SCAN's step from its k-point to the true top, and the gap of 0.8 eV is HSE06's by our DFT code.", "As the Fermi level rises through the gap, the defect's charge goes from +2 to 0. (+2/0) lies 0.56 eV above the valence-band top and 0.23 eV below the conduction-band bottom. It takes more than one electron at once, but there the charge +1 lies 0.09 eV higher, so near that a negative U isn't shown. No negative state was found to be stable in the gap.", "Counting from the valence-band top, the study from r²SCAN's energies, in the same gap, has (+2/0) at 0.47 eV.", "At a charge of +2, its nearest Cu (at first 2.40 Å away) moves about 0.65 Å outwards, and its 2 nearest Zr (at first 2.72 Å away) move about 0.4 Å outwards. At a charge of 0, its nearest Cu (at first 2.40 Å away) moves about 0.45 Å inwards, and its 2 nearest Zr (at first 2.72 Å away) move about 0.2 Å outwards.", "No run was made at a negative charge, since the search stops where PBEsol shows no level of the defect's own for more electrons, so such a state isn't ruled out."]}, "run_times": {"this_property": ["Our DFT code, r²SCAN single point, 2 runs (12 atoms): 12 s (48 k-points) and 21 s (144 k-points) on 4 vCPUs (AMD EPYC).", "Our DFT code, HSE06 single point with band energies (12 atoms, 81 k-points, bands at 4 k-points): 4.2 min on 16 vCPUs (AMD EPYC).", "Our DFT code, HSE06 single point (12 atoms, 81 k-points): 1.8 min on 16 vCPUs (AMD EPYC).", "Our DFT code, r²SCAN single point with band energies (12 atoms, 80 k-points, bands at 4 k-points): 17 s on 4 vCPUs (AMD EPYC).", "Our DFT code, r²SCAN DFPT permittivity and Born charges with their ground state (12 atoms, 48 k-points): 4.4 min on 16 vCPUs (AMD EPYC).", "Our DFT code, r²SCAN DFPT Γ-point phonons with their ground state (12 atoms, 48 k-points): 22 min on 16 vCPUs (AMD EPYC).", "pydefect, finite-size charge corrections, 9 runs: 2 to 3 s each on 4 vCPUs, summing to 19 s.", "Its runs, timed or not, include those on the perfect crystal, and the semilocal search for the defect's structures."]}}